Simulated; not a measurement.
{"formula": "Ba2Ga2SiO7", "space_group": "P2_1", "property": "Seebeck coefficient against doping and temperature", "of": {"carriers": "holes"}, "method": {"name": "Boltzmann equation at a constant relaxation time, on r²SCAN's bands with spin–orbit coupling", "program": "The DFT code and BoltzTraP2 26.3.1", "known_error": "In our only tests with gaps over 1 eV in r²SCAN, on three oxides and TiCoSb, whose gaps reach 2.2 eV, it fell short of all 14 measured coefficients, typically by a third. Our checks add no k-points between the lines that a note describes, so a value can occasionally be off by several times what they show, above all where many bands cross near an edge, as in a supercell."}, "notes": ["Each mass is that of one parabolic band with as many holes and the same conductivity or Seebeck coefficient.", "While one sign of carrier conducts, the coefficient depends on how the relaxation time changes with energy, and not on its length. The second set of values has scattering in proportion to the density of states, which in doped crystals missed measurements by more, nearly always falling short, and sometimes had the wrong sign.", "The highest power factor is sought among the dopings of 10¹⁷ to 10²¹ per cm³ that give the coefficient the carriers' own sign, and leave the Fermi level within 0.5 eV of the gap.", "Doping only moves the Fermi level in the static crystal's bands, which is crude at 10²¹ per cm³. Phonon drag and polarons are left out, and whether the crystal can be so doped or so heated isn't calculated.", "The remaining notes are on the crystal's structure and ground state.", "The gap in r²SCAN is typically 20 to 30% too narrow, by our tests."], "caution": "Some of these results are doubtful; see the notes after them.", "structure": {"cell": {"a": 5.602, "b": 8.142, "c": 8.146, "beta": 89.99}, "sites": [["Ba", "2a", 0.0022, 0, 0.0919], ["Ba", "2a", 0.0144, 0.6757, 0.4176], ["Ga", "2a", 0.4751, 0.4773, 0.6082], ["Ga", "2a", 0.4994, 0.3354, 0.2456], ["Si", "2a", 0.4616, 0.1953, 0.8902], ["O", "2a", 0.2064, 0.9796, 0.3869], ["O", "2a", 0.2531, 0.6953, 0.1038], ["O", "2a", 0.3129, 0.6654, 0.6808], ["O", "2a", 0.318, 0.4144, 0.4157], ["O", "2a", 0.3307, 0.2518, 0.0647], ["O", "2a", 0.3386, 0.0158, 0.8441], ["O", "2a", 0.3494, 0.3217, 0.7543]], "relaxed_in": "r²SCAN", "starting_structure": "a guess, made by putting other elements into another crystal's structure, and relaxing or resizing it with learned potentials"}, "values": {"net_doping_per_cm3": [1e+18, 1e+19, 1e+20, 1e+21], "seebeck_coefficient_microvolt_per_K": {"300 K": [750, 551, 352, 145], "600 K": [773, 574, 375, 170], "900 K": [787, 589, 390, 186]}, "seebeck_coefficient_with_scattering_by_density_of_states_microvolt_per_K": {"300 K": [767, 569, 370, 161], "600 K": [778, 579, 380, 172], "900 K": [787, 589, 390, 184]}, "seebeck_coefficient_by_axis_microvolt_per_K": {"best conducting": {"300 K": [751, 552, 353, 145], "600 K": [769, 570, 371, 164], "900 K": [780, 581, 382, 177]}, "second": {"300 K": [690, 492, 293, 95], "600 K": [893, 695, 499, 308], "900 K": [893, 695, 496, 290]}, "third": {"300 K": [808, 610, 416, 266], "600 K": [801, 602, 402, 205], "900 K": [851, 653, 455, 265]}}, "conductivity_over_relaxation_time_1e18_per_ohm_m_s": {"300 K": [0.0034, 0.034, 0.33, 3.1], "600 K": [0.0025, 0.025, 0.25, 2.2], "900 K": [0.0018, 0.018, 0.18, 1.7]}, "conductivity_over_relaxation_time_by_axis_1e18_per_ohm_m_s": {"best conducting": {"300 K": [0.0097, 0.097, 0.97, 9.1], "600 K": [0.0071, 0.071, 0.7, 6.4], "900 K": [0.0051, 0.051, 0.5, 4.5]}, "second": {"300 K": [0.00027, 0.0027, 0.026, 0.17], "600 K": [0.00022, 0.0022, 0.022, 0.24], "900 K": [0.00028, 0.0028, 0.028, 0.3]}, "third": {"300 K": [9.5e-05, 0.00095, 0.0094, 0.089], "600 K": [0.00014, 0.0014, 0.014, 0.12], "900 K": [0.00012, 0.0012, 0.012, 0.12]}}, "fermi_level_below_the_valence_band_top_eV": {"300 K": [-0.18, -0.12, -0.06, 0.01], "600 K": [-0.39, -0.28, -0.15, -0.02], "900 K": [-0.62, -0.44, -0.26, -0.07]}, "conductivity_mass_in_electron_masses": {"300 K": [8.4, 8.4, 8.4, 9.0], "600 K": [11, 11, 11, 13], "900 K": [15, 15, 16, 17]}, "seebeck_mass_in_electron_masses": {"300 K": [7.3, 7.3, 7.1, 5.8], "600 K": [4.4, 4.4, 4.3, 3.7], "900 K": [3.2, 3.2, 3.2, 2.8]}, "highest_power_factor_over_relaxation_time_1e10_W_per_m_K2_s": {"300 K": 7.2, "600 K": 6.7, "900 K": 5.7}, "doping_at_that_power_factor_per_cm3": {"300 K": 6e+20, "600 K": 7e+20, "900 K": 8e+20}, "seebeck_coefficient_at_that_power_factor_microvolt_per_K": {"300 K": 192, "600 K": 198, "900 K": 203}, "gap_of_these_bands_eV": 3.98}, "ground_state": {"method": "r²SCAN", "program": "dft", "energy_above_hull_meV_per_atom": 0, "magnetic_order": "none"}, "notes_on_the_results": {"notes": ["The holes are so heavy that they may hop rather than move in bands, which the calculation assumes.", "The bands have a gap of 3.98 eV, against a gap of 3.99 eV without spin–orbit coupling.", "Within 0.3 eV of their top, the valence bands have maxima at the zone-boundary point k = (0.5, 0, 0.5) (one valley) and at the zone-boundary point k = (0.5, 0, 0) (one valley, 0.12 eV lower). Here k is in the reciprocal axes of the conventional cell. Valleys with a barrier of under 15 meV between them count as one. Where two bands cross, the interpolation can make the crossing look like a valley.", "The sums count the calculated bands' states within 1.2 eV of the band edges, with BoltzTraP2's limit on the Fermi function's argument (fd._FD_XMAX) set to 60. For the second set, our script finds the mean squared velocity at each energy in bins of 0.005 meV, on up to eight randomly shifted k-meshes.", "BoltzTraP2 interpolated the bands from 1,106 k-points that symmetry leaves distinct, and misses further points near the edges by about 1 meV. The crystal's lattice planes lie up to 8.1 Å apart, so each k-point near a band edge was put on a line of 16 across the zone, at right angles to those planes. As a check, the sums were repeated with lines of half as many, and with a Fourier series that is smoother from one line to the next, each time with other random shifts. That changes the given tables of Seebeck coefficients and conductivities by 2% or less, with a coefficient's size taken as at least 86 μV/K and at most 500.", "The values without an axis are for grains of all orientations side by side. In so low a symmetry the axes are the conductivity's principal ones, which are found anew at each doping and temperature. It can conduct under 5% as well along the second and along the third as it does at best, so the coefficient there is of little use."]}, "run_times": {"this_property": ["r²SCAN+SOC single point with band energies, 3 runs (24 atoms, 24 k-points): from 50 s (bands at 42 k-points) to 2.7 min (bands at 150 k-points) on 16 vCPUs (Intel Xeon), summing to 4.7 min.", "r²SCAN+SOC single point with band energies, 5 runs (24 atoms, 24 k-points): from 4.1 min (bands at 184 k-points) to 12 min (bands at 183 k-points) on 16 vCPUs (Intel Xeon), summing to 38 min.", "BoltzTraP2, band interpolation and Boltzmann transport, 3 runs (24 atoms, 34 bands): from 38 s (559 irreducible k-points) to 41 s (1,106 irreducible k-points) on 4 vCPUs (AMD EPYC), summing to 2.0 min.", "BoltzTraP2, band interpolation and search for valleys (24 atoms, 34 bands, 194 irreducible k-points): 3 s on 4 vCPUs (Intel Xeon).", "Together these used 11 vCPU-hours."]}}